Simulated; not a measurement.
{"formula": "Na2MnI2Cl2", "space_group": "C2/m", "property": "relaxed structure and formation energy", "method": {"name": "r²SCAN+U+rVV10 (U = 1.7 eV on Mn)", "program": "dft", "known_error": "On oxides and halides with a U in our tests, it missed measured formation enthalpies by 0.03 eV per atom and volumes by 2% on average. Its competing phases and elements may have used any of our builds. Put on one zero, their energies agreed within 0.13 meV per atom in nine of ten, but about one magnetic run in fifty ended in another state."}, "notes": ["A learned potential took the relaxation's first steps, and DFT finished it. No distortion of lower symmetry was looked for, except any that an order of spins or orbitals brings, so the crystal may be unstable against one.", "The values with spin–orbit coupling rest on a further run, with no atom moved and the spins started along c. All the others leave it out.", "The hull is built from a list of measured and predicted phases of these elements, in the same method. Most of those were relaxed by a learned potential and then loosely by DFT, which in a few left the potential's cell as it was.", "The energies of the metals with a U, and of O₂, F₂ and Cl₂, each have a shift that is fitted to measured formation enthalpies.", "The formation energy is relative to bcc Na, Mn's fitted energy, solid I₂ and Cl₂'s fitted energy.", "Our list of phases has no other structure of this formula, so none was compared.", "Its gap is called direct or indirect in the zone of the magnetic cell, which is twice as large as the crystal's primitive cell and folds its bands.", "In our tests on five chlorides and bromides, the gap in r²SCAN with a U was up to 1.5 eV too narrow.", "With spin–orbit coupling a gap in r²SCAN+U+rVV10 is usually too narrow, so it needn't be nearer the real one than the gap without.", "r²SCAN+U+rVV10 can choose the wrong magnetic order, or give one to a crystal that really has none."], "structure": {"cell": {"a": 14.189, "b": 4.255, "c": 7.168, "beta": 112.06}, "sites": [["Na", "4i", 0.236, 0, 0.7238], ["Mn", "2a", 0, 0, 0], ["I", "4i", 0.4078, 0, 0.1709], ["Cl", "4i", 0.1505, 0, 0.313]], "relaxed_in": "r²SCAN+U+rVV10 (U = 1.7 eV on Mn)", "before_relaxation": {"source": "a calculated one from the Alexandria database", "space_group": "C2/m", "cell": {"a": 14.354, "b": 4.323, "c": 7.485, "beta": 114.04}, "sites": [["Na", "4i", 0.2302, 0, 0.7168], ["Mn", "2a", 0, 0, 0], ["I", "4i", 0.4097, 0, 0.1593], ["Cl", "4i", 0.1526, 0, 0.3056]]}}, "values": {"formation_energy_eV_per_atom": -1.516, "energy_above_hull_meV_per_atom": 42, "band_gap_eV": 3.86, "gap_is_direct": false, "least_direct_gap_eV": 3.88, "density_g_per_cm3": 3.52, "volume_Å3_per_atom": 28.65, "magnetic_order": "antiferromagnetic", "kind_of_order_is_decided_in_this_method": true, "net_moment_μB_per_formula_unit": 0.0, "formation_energy_with_spin_orbit_eV_per_atom": -1.507, "band_gap_with_spin_orbit_eV": 3.73, "dimensions_of_bonding": 3, "is_polar": false, "nearest_neighbours_Å": {"Mn–Cl": 2.45, "Na–Cl": 2.73, "Mn–I": 2.99}, "neighbours": {"Na": "3 Cl (1 at 2.73 and 2 at 2.74 Å) and 3 I (1 at 3.22 and 2 at 3.23 Å) [NaCl₃I₃ octahedron, angles 81 to 102°]", "Mn": "2 Cl at 2.45 Å (180° apart) and 4 I at 2.99 Å [MnCl₂I₄ octahedron]", "I": "2 Mn at 2.99 Å and 3 Na (1 at 3.22 and 2 at 3.23 Å)", "Cl": "1 Mn at 2.45 Å and 3 Na (1 at 2.73 and 2 at 2.74 Å)"}, "shortest_distances_of_other_pairs_Å": {"Na–Na": 3.99}, "lowest_mixture_of_other_formulas": [{"formula": "NaCl", "space_group": "Fm-3m", "share_of_atoms": 0.571, "formation_energy_eV_per_atom": -2.091, "structure_is_from": "the Materials Project"}, {"formula": "MnI2", "space_group": "P-3m1", "share_of_atoms": 0.429, "formation_energy_eV_per_atom": -0.848, "structure_is_from": "the Materials Project"}], "energy_above_that_mixture_meV_per_atom": 42}, "notes_on_the_results": {"notes": ["Through its 3 I and 3 Cl, Na shares edges with 6 Na and 3 Mn, and corners with 3 Mn. Through its 4 I and 2 Cl, Mn shares edges with 6 Na and 2 Mn, and corners with 6 Na.", "Occupations of the d shells' natural orbitals, out of 1 for each spin, with U = 1.7 eV on Mn: Mn, majority 1.00 × 4, 0.99 and minority 0.11, 0.08, 0.03 × 2, 0.02."]}, "run_times": {"relaxation_and_ground_state": ["The learned potential PET-OMat, first guess at the structure, which DFT may not use (7 atoms): 10 s on 4 vCPUs (AMD EPYC).", "r²SCAN+U+rVV10 single point, 8 runs (spin-polarised): from 4 s (7 atoms, 36 k-points, light settings) to 8 s (14 atoms, 24 k-points, light settings) on 4 vCPUs (AMD EPYC), summing to 49 s.", "r²SCAN+U+rVV10 single point, 5 runs (spin-polarised): from 5 s (14 atoms, 18 k-points, light settings) to 26 s (14 atoms, 120 k-points) on 16 vCPUs (Intel Xeon), summing to 60 s.", "r²SCAN+U+rVV10 relaxation (7 atoms, 48 k-points, spin-polarised, 6 steps): 11 s on 16 vCPUs (Intel Xeon).", "r²SCAN+U+rVV10 single point with band energies, 3 runs (14 atoms, spin-polarised): from 9 s (18 k-points, bands at 12 k-points) to 35 s (120 k-points, bands at 107 k-points) on 16 vCPUs (Intel Xeon), summing to 73 s.", "r²SCAN+U+rVV10+SOC single point with band energies, 2 runs (14 atoms, 18 k-points): 24 s (with a search for the band edges over many further k-points) and 31 s (bands at 12 k-points) on 16 vCPUs (Intel Xeon).", "Together these used 57 vCPU-minutes."]}}